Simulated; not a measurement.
{"formula": "Hf2TiPd4Sb4", "space_group": "I-42m", "property": "elastic stiffness", "method": {"name": "r²SCAN, from the stresses under strains of about 1% with the atoms relaxed, at 0 K", "program": "dft", "known_error": "In our tests of r²SCAN on semiconductors and insulators without moments, the bulk modulus was typically 6% from the measured one (167 crystals), and the shear modulus 4%, mostly too high (57)."}, "notes": ["The constants are the independent ones, in Voigt's notation, with x along a and y in the plane of a and b.", "The first three moduli are a polycrystal's, as Hill's means of Reuss's and Voigt's bounds, and they give the sound speeds and the Debye temperature. The hydrostatic bulk modulus is a single crystal's, in the limit of zero pressure. The minimum conductivity is Cahill's estimate of what vibrations alone would carry in the same solid fully disordered, at high temperature, and isn't the crystal's.", "An elastically stable crystal can still have unstable vibrations.", "The values leave out spin–orbit coupling."], "caution": "The crystal's structure or ground state is in some doubt; see the notes after the results.", "values": {"bulk_modulus_GPa": 116, "shear_modulus_GPa": 45.1, "young_modulus_GPa": 120, "poisson_ratio": 0.33, "elastically_stable": true, "elastic_constants_GPa": {"C11": 160, "C12": 94.6, "C13": 91.5, "C33": 166, "C44": 51.5, "C66": 58.5}, "density_g_per_cm3": 8.99, "hydrostatic_bulk_modulus_GPa": 116, "bulk_modulus_bounds_GPa": [116, 116], "shear_modulus_bounds_GPa": [44.0, 46.2], "universal_anisotropy_index": 0.25, "bulk_over_shear_modulus": 2.57, "young_moduli_along_x_y_z_GPa": [91.8, 91.8, 99.8], "linear_compressibilities_along_x_y_z_per_TPa": [2.91, 2.91, 2.82], "longitudinal_sound_speed_km_per_s": 4.42, "transverse_sound_speed_km_per_s": 2.24, "mean_sound_speed_km_per_s": 2.51, "debye_temperature_K": 266, "minimum_lattice_thermal_conductivity_W_per_m_K": 0.63}, "structure": {"cell": {"a": 6.278, "c": 12.354}, "sites": [["Hf", "4d", 0, 0.5, 0.25], ["Ti", "2a", 0, 0, 0], ["Pd", "8i", 0.2343, 0.2343, 0.1268], ["Sb", "4c", 0, 0.5, 0], ["Sb", "4e", 0, 0, 0.2635]], "relaxed_in": "r²SCAN", "starting_structure": "a calculated one from the Open Quantum Materials Database"}, "ground_state": {"method": "r²SCAN", "program": "dft", "energy_above_hull_meV_per_atom": 4, "magnetic_order": "none"}, "notes_on_the_results": {"notes": ["The remaining notes are on the crystal's structure and ground state.", "Without spin–orbit coupling, a narrow gap in r²SCAN of a compound of Sb, Te, Hg or Tl can be too wide as well as too narrow."]}, "run_times": {"this_property": ["r²SCAN relaxation in a fixed cell for the elastic constants, 5 runs (11 atoms, 245 k-points): from 18 s (2 steps) to 73 s (4 steps) on 16 vCPUs (AMD EPYC), summing to 3.9 min."]}}